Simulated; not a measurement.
{"formula": "C10H12O2", "space_group": "P-1", "property": "relaxed structure and formation energy", "method": {"name": "r²SCAN+rVV10", "program": "dft", "known_error": "On molecular and organic crystals with hydrogen in our tests, none with a Hubbard U, it put 14 formation energies 0.1 eV per atom below their measured enthalpies, and made volumes 5% too small, on average. Its competing phases and elements may have used any of our builds. Put on one zero, their energies agreed within 0.13 meV per atom in nine of ten, but about one magnetic run in fifty ended in another state."}, "notes": ["A learned potential took the relaxation's first steps, and DFT finished it. No distortion of lower symmetry was looked for, except any that an order of spins or orbitals brings, so the crystal may be unstable against one.", "The hull is built from a list of measured and predicted phases of these elements, in the same method. Most of those were relaxed by a learned potential and then loosely by DFT, which in a few left the potential's cell as it was.", "The formation energy leaves out zero-point energy, which matters with so much hydrogen.", "The cohesive energy is relative to free atoms, and not to free molecules.", "An organic compound can lie far above the hull and still keep, since its bonds change only over high barriers.", "The groups are judged by their atoms' distances, and leave out bonds to metals.", "A label such as C1 counts that element's sites, in the structure's order.", "The formation energy is relative to graphite, H₂ molecules and O₂ molecules.", "Our list of phases has no other structure of this formula, so none was compared.", "In a crystal of molecules, the gap in r²SCAN+rVV10 was typically 35 to 45% narrower than by G₀W₀ in our tests."], "structure": {"cell": {"a": 6.071, "b": 9.806, "c": 11.35, "alpha": 102.63, "beta": 92.68, "gamma": 93.86}, "sites": [["C", "2i", 0.0316, 0.4872, 0.129], ["C", "2i", 0.1577, 0.4024, 0.0266], ["C", "2i", 0.1689, 0.6142, 0.1901], ["C", "2i", 0.1684, 0.0672, 0.7777], ["C", "2i", 0.1892, 0.477, 0.9237], ["C", "2i", 0.2726, 0.9914, 0.8252], ["C", "2i", 0.2862, 0.4594, 0.5421], ["C", "2i", 0.2895, 0.7153, 0.2395], ["C", "2i", 0.297, 0.0969, 0.4906], ["C", "2i", 0.3117, 0.9042, 0.0124], ["C", "2i", 0.3411, 0.608, 0.5261], ["C", "2i", 0.3517, 0.2116, 0.4747], ["C", "2i", 0.3543, 0.0464, 0.0988], ["C", "2i", 0.3997, 0.9028, 0.8875], ["C", "2i", 0.4083, 0.3524, 0.4551], ["H", "2i", 0.0604, 0.3024, 0.9929], ["H", "2i", 0.0747, 0.134, 0.7359], ["H", "2i", 0.1111, 0.3896, 0.2617], ["H", "2i", 0.1088, 0.4306, 0.5271], ["H", "2i", 0.1344, 0.8734, 1.002], ["H", "2i", 0.237, 0.7148, 0.8116], ["H", "2i", 0.276, 0.4134, 0.8517], ["H", "2i", 0.2553, 0.6828, 0.5905], ["H", "2i", 0.2543, -0.0045, 0.5063], ["H", "2i", 0.2898, 0.5762, 0.9561], ["H", "2i", 0.2667, 0.1251, 0.0645], ["H", "2i", 0.3173, 0.3801, 0.0638], ["H", "2i", 0.2869, 0.6169, 0.4352], ["H", "2i", 0.2945, 0.0435, 0.1876], ["H", "2i", 0.3331, 0.4518, 0.6344], ["H", "2i", 0.3986, 0.8033, 0.2841], ["H", "2i", 0.3939, 0.8245, 0.0481], ["H", "2i", 0.4355, 0.3061, 0.2777], ["O", "2i", 0.023, 0.5954, 0.7855], ["O", "2i", 0.3346, 0.3574, 0.3342], ["O", "2i", 0.3876, 0.7622, 0.8182]], "relaxed_in": "r²SCAN+rVV10", "before_relaxation": {"source": "a measured one from the Crystallography Open Database", "space_group": "P-1", "cell": {"a": 6.207, "b": 10.019, "c": 11.567, "alpha": 103.01, "beta": 93.42, "gamma": 94.57}, "sites": [["C", "2i", 0.0347, 0.4858, 0.1264], ["C", "2i", 0.1557, 0.4049, 0.0248], ["C", "2i", 0.1709, 0.6131, 0.1888], ["C", "2i", 0.1733, 0.065, 0.7802], ["C", "2i", 0.184, 0.4802, 0.9244], ["C", "2i", 0.2736, 0.9923, 0.8264], ["C", "2i", 0.2867, 0.4575, 0.5361], ["C", "2i", 0.287, 0.7128, 0.2371], ["C", "2i", 0.3042, 0.1029, 0.4883], ["C", "2i", 0.3134, 0.9047, 0.0102], ["C", "2i", 0.3435, 0.6046, 0.5233], ["C", "2i", 0.3546, 0.2139, 0.4719], ["C", "2i", 0.3585, 0.0453, 0.0968], ["C", "2i", 0.3988, 0.9044, 0.888], ["C", "2i", 0.4107, 0.3537, 0.4532], ["H", "2i", 0.07, 0.3143, 0.9923], ["H", "2i", 0.089, 0.123, 0.7444], ["H", "2i", 0.1, 0.3934, 0.2508], ["H", "2i", 0.13, 0.4263, 0.5183], ["H", "2i", 0.155, 0.8779, 0.9991], ["H", "2i", 0.25, 0.7235, 0.8136], ["H", "2i", 0.26, 0.4272, 0.8594], ["H", "2i", 0.265, 0.6692, 0.582], ["H", "2i", 0.27, 0.012, 0.5028], ["H", "2i", 0.274, 0.5702, 0.9534], ["H", "2i", 0.283, 0.1157, 0.065], ["H", "2i", 0.299, 0.3878, 0.0575], ["H", "2i", 0.303, 0.6126, 0.4429], ["H", "2i", 0.306, 0.0428, 0.1736], ["H", "2i", 0.322, 0.4501, 0.6181], ["H", "2i", 0.383, 0.793, 0.2801], ["H", "2i", 0.389, 0.8325, 0.0431], ["H", "2i", 0.425, 0.3119, 0.2847], ["O", "2i", 0.0163, 0.597, 0.7904], ["O", "2i", 0.341, 0.3567, 0.3326], ["O", "2i", 0.3832, 0.7665, 0.8173]]}}, "values": {"formation_energy_eV_per_atom": -0.064, "energy_above_hull_meV_per_atom": 311, "cohesive_energy_eV_per_atom": 4.68, "band_gap_eV": 5.36, "gap_is_direct": false, "least_direct_gap_eV": 5.46, "density_g_per_cm3": 1.25, "volume_Å3_per_atom": 9.12, "magnetic_order": "none", "covalent_groups_of_non_metals_per_formula_unit": {"C10H12O2": 1}, "dimensions_of_bonding": 0, "is_polar": false, "nearest_neighbours_Å": {"H–O": 0.99, "C–H": 1.07, "C–C": 1.2, "C–O": 1.42}, "neighbours": {"C1, C14 and C15": "1 O at 1.42 to 1.43 Å and 3 C at 1.47 to 1.54 Å", "C2, C5, C7, C10, C11 and C13": "2 H at 1.09 Å (107 to 108° apart) and 2 C at 1.52 to 1.54 Å (C–C–C 111 to 113°)", "C3, C6 and C12": "2 C (1 at 1.20 to 1.21 and 1 at 1.47 Å) (177 to 178° apart)", "C4, C8 and C9": "1 H at 1.07 Å and 1 C at 1.20 to 1.21 Å", "H1, H2, H4, H5, H7, H8, H9, H10, H11, H12, H13, H14, H15, H16 and H17": "1 C at 1.07 to 1.09 Å", "H3, H6 and H18": "1 O at 0.99 Å, facing 1 O at 1.64 to 1.66 Å (O–H···O 164 to 177°)", "O1, O2 and O3": "1 H at 0.99 Å and 1 C at 1.42 to 1.43 Å"}, "lowest_mixture_of_other_formulas": [{"formula": "CH4", "space_group": "I-43m", "share_of_atoms": 0.417, "formation_energy_eV_per_atom": -0.258, "structure_is_from": "the Materials Project"}, {"formula": "C", "share_of_atoms": 0.333}, {"formula": "H2O", "space_group": "R-3", "share_of_atoms": 0.25, "formation_energy_eV_per_atom": -1.067, "structure_is_from": "the Materials Project"}], "energy_above_that_mixture_meV_per_atom": 311}, "measured": ["Measured at 150 K: a = 6.207 Å, b = 10.019 Å, c = 11.567 Å, α = 103.01°, β = 93.42° and γ = 94.57° (Bilton et al., Chemical Communications, 1999; COD 7110633). The relaxed volume is 5.7% smaller. In the measured cell, the relaxed fractional coordinates put every atom but H within 0.09 Å of its measured place, and every H within 0.20 Å. A measured place of H is often rough, above all where it was found with X-rays, which hardly see H and put it too near the atom that it is bonded to."], "notes_on_the_results": {"notes": ["Its volume ends 6% smaller than in the measured structure from which it began. The calculation leaves out thermal and zero-point expansion.", "The strongest bonds, judged by their lengths, form separate C₁₀H₁₂O₂ groups, and the shortest contact between those is H–O at 1.64 Å. Between atoms other than H it is O–O at 2.62 Å.", "No moments survive from a start with parallel spins.", "The band gap is indirect, from the zone-boundary point k = (0, 0.5, −0.5) to the zone-boundary point k = (0, 0, 0.5). The least direct gap lies at a point near k = (0.02, 0.11, −0.52). Here k is in the reciprocal axes of the conventional cell."]}, "run_times": {"relaxation_and_ground_state": ["The learned potential PET-MAD, first guess at the structure, which DFT may not use (72 atoms): 62 s on 4 vCPUs (AMD EPYC).", "r²SCAN+rVV10 single point (72 atoms, 16 k-points, spin-polarised): 15 s on 16 vCPUs (AMD EPYC).", "r²SCAN+rVV10 relaxation, 2 runs (72 atoms): 25 s (72 k-points, 2 steps) and 33 s (16 k-points, 11 steps) on 16 vCPUs.", "r²SCAN+rVV10 single point with band energies, 3 runs (72 atoms, 16 k-points): from 12 s (bands at 15 k-points) to 30 s (bands at 82 k-points) on 16 vCPUs, summing to 62 s.", "Together these used 40 vCPU-minutes."]}}